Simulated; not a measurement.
{"formula": "Yb5Pb3", "space_group": "P6_3/mcm", "property": "dilute substitutional solute", "of": {"solute": "Mn"}, "method": {"name": "r²SCAN supercell, relaxed in a fixed cell and corrected for its strain", "program": "dft", "known_error": "In pure non-magnetic metals, plain r²SCAN missed 22 measured heats of solution by 0.13 eV on average and up to 0.5, 32 changes of volume by 0.6 Å³ and up to 3.8, with transition metals' the worst, and 18 bindings with a vacancy by 0.07 eV and up to 0.2, and all three heats at saturation were 0.3 to 0.7 eV too high; no compound was checked; no magnet was checked in this functional."}, "notes": ["One atom of Mn took the place of one of Yb or Pb in a ferromagnetic supercell of 48 atoms that repeats every 11.4 Å, and the atoms were relaxed in the fixed cell. Each of three unlike sites was calculated.", "An element's sites are numbered in the order in which the structure lists them.", "The values leave out spin–orbit coupling.", "The remaining notes are on the crystal's structure and ground state.", "r²SCAN binds trivalent Yb too weakly, by about 0.6 eV for each Yb atom beyond its usual error, and divalent YbCl₂ by 0.4, in our tests against measurement. It also puts Yb's filled 4f levels too high, which narrows the gap of a compound of divalent Yb or closes it."], "caution": "Some of these results are doubtful; see the notes after them.", "values": {"replaces": "Yb", "site": ["Yb", "6g", 0.2742, 0, 0.25], "heat_of_solution_from_its_element_eV": 1.03, "chemical_potential_of_the_replaced_atom_for_that_heat_from_its_element_eV": -0.55, "heat_of_solution_at_saturation_eV": 1.03, "change_of_volume_Å3_per_solute_atom": -13.4, "solute_moment_μB": -4.5}, "structure": {"cell": {"a": 9.199, "c": 6.812}, "sites": [["Yb", "4d", "1/3", "2/3", 0], ["Yb", "6g", 0.2742, 0, 0.25], ["Pb", "6g", 0.6223, 0, 0.25]], "relaxed_in": "r²SCAN", "starting_structure": "a measured one from the Crystallography Open Database"}, "ground_state": {"method": "r²SCAN", "program": "dft", "energy_above_hull_meV_per_atom": 0, "magnetic_order": "ferromagnetic", "kind_of_order_is_decided_in_this_method": false}, "notes_on_the_results": {"notes": ["Its heat of solution on Yb2 is 1.03 eV, counted from antiferromagnetic δ-Mn (space group Im-3m, lower in r²SCAN than its usual form). That is for the growth of the host that favours the solute most, with a chemical potential, counted from the element at 0 K, of −0.55 eV for Yb, in equilibrium with solid Yb₅Pb₄ (structure by analogy). The heat would be 1.09 eV on Yb1 and 1.58 eV on Pb, in the growth that favours each. None of the compounds of Mn that were calculated would form first in that growth, so the heat at saturation is the same. The higher the heat at saturation, the less dissolves.", "With the Mn on Yb2, relaxing moves the nearest atoms: 5 Pb by between 0.23 Å inwards and 0.21 Å outwards. The Mn ends 0.43 Å off the site, and as nearest neighbours has 5 Pb at 2.96 to 4.09 Å and 6 Yb at 3.49 to 3.97 Å. By the cell's stress and the host's bulk modulus, each atom of Mn would shrink the crystal by 13.4 Å³, or 43% of a mean atom's volume. For the fixed cell's strain, 0.01 eV has been taken off its energy there. The Mn has a moment of 4.46 μB, against the host's. It changes the crystal's net moment by −4.86 μB.", "On Yb1 the Mn would change the volume by −13.0 Å³, has a moment of 4.59 μB against the host's, and has 8 Yb at 3.31 to 3.71 Å and 6 Pb at 3.33 Å. On Pb it would change the volume by −5.0 Å³, has a moment of 4.28 μB along the host's, and has 9 Yb at 3.15 to 3.86 Å and 1 Pb at 3.38 Å.", "No site between the atoms was calculated. Each cell was relaxed again after the Mn had been pushed 0.3 Å off its place, so that no symmetry could hold it. That gained no more than 0.02 eV. A lower form may still have been missed. Zero-point motion and the entropy of vibrations are left out.", "The real host may have no moments, and any that they induce on the solute would then be false too.", "The remaining notes are on the crystal's structure and ground state.", "Learned potentials relaxed some other structures of this formula and put them higher, and DFT didn't calculate them, so one may still be lower.", "The magnetic order is undecided, since the lowest states are too close to rank with confidence. DFT often gives a metal weak moments that the real one lacks, so this one's may not be real.", "Spin–orbit coupling takes the ground state's density of states at the Fermi level from 2.32 to 5.83 per eV per atom. So large a change may come from a sharp peak, and is then unreliable."]}, "run_times": {"this_property": ["Choice of a supercell: 3 s on 16 vCPUs (Intel Xeon).", "r²SCAN single point, 12 runs (spin-polarised): from 79 s (16 atoms, 324 k-points) to 48 min (48 atoms, 108 k-points) on 16 vCPUs (Intel Xeon), summing to 2.3 h.", "r²SCAN relaxation in a fixed cell, 10 runs (48 atoms, 3×3×3 k-mesh, spin-polarised): from 4.5 min (4 steps) to 28 min (6 steps) on 16 vCPUs (Intel Xeon), summing to 2.0 h.", "Together these used 69 vCPU-hours.", "Its runs, timed or not, include those on the perfect crystal, but not any shared ones behind its elements' energies and its competing phases."]}}